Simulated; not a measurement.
{"material": "amorphous B₀.₆Ba₀.₄O₁.₃ on GaN", "family": "amorphous insulators on GaN and silicon carbide", "design": {"channel": "GaN", "host": "B", "guest": "Ba", "share": 0.4, "nitrogen": 0}, "what": "one periodic stack of amorphous B₀.₆Ba₀.₄O₁.₃ and GaN(0001), with two interfaces", "formula": "Ba20Ga120B30H18N120O74", "method": "Quenched from the melt with the learned potential PET-MAD, and partly relaxed in r²SCAN with the channel's inner planes held. The barriers use this stack's line-up, HSE06 edges for the channel, and dielectric-dependent PBE0 edges for the vibrating glass. The channel is two mirrored halves, whose backs are capped with hydrogen and face each other across a gap.", "check_against_measurements": {"summary": "Barriers for holes were compared with 18 photoemission values from three groups, mostly of simple oxides on GaN. A change of insulator within one group's values was 0.63 eV off, against 1.03 eV for predicting no change, but among the metal oxides alone it was hardly better than predicting no change. Barriers for electrons failed the same check (1.6 eV off, no better than no change), and oxynitrides, the interface's own dipole and the other properties are unchecked.", "properties": {"barrier for holes": {"bar": "missed, with an error in a change of 0.63 eV, where 0.5 was allowed and predicting no change gives 1.03", "least_change_taken_as_resolved": "0.65 eV"}}, "failed": {"barrier for electrons": "an error in a change of 1.63 eV, against a bar of 0.50 and 1.60 for predicting no change"}}, "known_limit": "Against 12 measured cases on GaN and SiC, ten of this method's conduction edges were within about 0.8 eV, as often high as low. MgO's was about 3 eV too low, and that of an oxide of Al and Ti 1.5 eV too high. So a change in the barrier for electrons between insulators was no better than predicting none.", "caveats": ["By our own rule, a cell is partly crystallised if its cations' strongest Bragg peak is over half a perfect crystal's. Glassy ones have 0.15 to 0.4 of it, and some lie between.", "The hybrid's gaps of these glasses can miss those of real films by about 2 eV either way. Silica's is 9.9 eV against a measured 8.9 (Afanas'ev and Stesmans, 2000), and MgO's barriers on GaN are 2.3 eV for holes and 0.1 for electrons, against a measured 1.2 and 2.8 (Supardan and colleagues, 2019)."], "quench_ps": 13.8, "partly_crystallised": false, "strongest_bragg_peak_of_the_cations": 0.136, "barriers_ev": {"electrons": 2.873, "holes": 0.907}, "r2scan_gap_at_one_k_point_ev": 1.432, "largest_force_left_ev_angstrom": 0.225, "structure_from_learned_potential": {"lattice_angstrom": [[9.567, 5.524, 0.0], [-9.567, 5.524, 0.0], [0.0, 0.0, 51.258]], "sites_fractional": [["Ga", 0.0036, 0.5003, 0.5456], ["Ga", 0.1667, 0.8329, 0.5474], ["Ga", 0.0017, 0.0093, 0.5481], ["Ga", 0.1702, 0.3354, 0.5438], ["Ga", 0.3279, 0.6564, 0.5472], ["Ga", 0.3399, 0.171, 0.5476], ["Ga", 0.4972, 0.4933, 0.5477], ["Ga", 0.6621, 0.8317, 0.5477], ["Ga", 0.5018, 0.9944, 0.548], ["Ga", 0.6722, 0.3413, 0.5461], ["Ga", 0.8354, 0.6659, 0.5466], ["Ga", 0.8338, 0.1687, 0.5471], ["N", 0.1693, 0.6686, 0.534], ["N", 0.3356, 0.9997, 0.5367], ["N", 0.1721, 0.1678, 0.5343], ["N", 0.3374, 0.4981, 0.5333], ["N", 0.4939, 0.8262, 0.5347], ["N", 0.5046, 0.3341, 0.5337], ["N", 0.6665, 0.6645, 0.5368], ["N", 0.8297, 0.9987, 0.5352], ["N", 0.6662, 0.1679, 0.5361], ["N", 0.8385, 0.5037, 0.5333], ["N", 0.9994, 0.8391, 0.536], ["N", 0.0002, 0.3337, 0.5335], ["Ga", 0.1676, 0.6671, 0.4964], ["Ga", 0.3338, 1.0, 0.4974], ["Ga", 0.1676, 0.1663, 0.4964], ["Ga", 0.3345, 0.5004, 0.4959], ["Ga", 0.4988, 0.8321, 0.4968], ["Ga", 0.5003, 0.3336, 0.4963], ["Ga", 0.6663, 0.6662, 0.4973], ["Ga", 0.8328, 0.9996, 0.497], ["Ga", 0.6666, 0.1667, 0.4971], ["Ga", 0.834, 0.5005, 0.4959], ["Ga", 1.0, 0.8345, 0.4971], ["Ga", 0.9995, 0.3335, 0.4959], ["N", 0.0, 0.5, 0.4842], ["N", 0.1667, 0.8333, 0.4842], ["N", 0.0, 0.0, 0.4842], ["N", 0.1667, 0.3333, 0.4842], ["N", 0.3333, 0.6667, 0.4842], ["N", 0.3333, 0.1667, 0.4842], ["N", 0.5, 0.5, 0.4842], ["N", 0.6667, 0.8333, 0.4842], ["N", 0.5, 0.0, 0.4842], ["N", 0.6667, 0.3333, 0.4842], ["N", 0.8333, 0.6667, 0.4842], ["N", 0.8333, 0.1667, 0.4842], ["Ga", 0.0, 0.5, 0.446], ["Ga", 0.1667, 0.8333, 0.446], ["Ga", 0.0, 0.0, 0.446], ["Ga", 0.1667, 0.3333, 0.446], ["Ga", 0.3333, 0.6667, 0.446], ["Ga", 0.3333, 0.1667, 0.446], ["Ga", 0.5, 0.5, 0.446], ["Ga", 0.6667, 0.8333, 0.446], ["Ga", 0.5, 0.0, 0.446], ["Ga", 0.6667, 0.3333, 0.446], ["Ga", 0.8333, 0.6667, 0.446], ["Ga", 0.8333, 0.1667, 0.446], ["N", 0.1667, 0.6667, 0.4336], ["N", 0.3333, 1.0, 0.4336], ["N", 0.1667, 0.1667, 0.4336], ["N", 0.3333, 0.5, 0.4336], ["N", 0.5, 0.8333, 0.4336], ["N", 0.5, 0.3333, 0.4336], ["N", 0.6667, 0.6667, 0.4336], ["N", 0.8333, 1.0, 0.4336], ["N", 0.6667, 0.1667, 0.4336], ["N", 0.8333, 0.5, 0.4336], ["N", 0.0, 0.8333, 0.4336], ["N", 1.0, 0.3333, 0.4336], ["Ga", 0.1667, 0.6667, 0.3954], ["Ga", 0.3333, 1.0, 0.3954], ["Ga", 0.1667, 0.1667, 0.3954], ["Ga", 0.3333, 0.5, 0.3954], ["Ga", 0.5, 0.8333, 0.3954], ["Ga", 0.5, 0.3333, 0.3954], ["Ga", 0.6667, 0.6667, 0.3954], ["Ga", 0.8333, 1.0, 0.3954], ["Ga", 0.6667, 0.1667, 0.3954], ["Ga", 0.8333, 0.5, 0.3954], ["Ga", 0.0, 0.8333, 0.3954], ["Ga", 1.0, 0.3333, 0.3954], ["N", 0.0, 0.5, 0.3829], ["N", 0.1667, 0.8333, 0.3829], ["N", 0.0, 0.0, 0.3829], ["N", 0.1667, 0.3333, 0.3829], ["N", 0.3333, 0.6667, 0.3829], ["N", 0.3333, 0.1667, 0.3829], ["N", 0.5, 0.5, 0.3829], ["N", 0.6667, 0.8333, 0.3829], ["N", 0.5, 0.0, 0.3829], ["N", 0.6667, 0.3333, 0.3829], ["N", 0.8333, 0.6667, 0.3829], ["N", 0.8333, 0.1667, 0.3829], ["Ga", 0.0, 0.5, 0.3447], ["Ga", 0.1667, 0.8333, 0.3447], ["Ga", 0.0, 0.0, 0.3447], ["Ga", 0.1667, 0.3333, 0.3447], ["Ga", 0.3333, 0.6667, 0.3447], ["Ga", 0.3333, 0.1667, 0.3447], ["Ga", 0.5, 0.5, 0.3447], ["Ga", 0.6667, 0.8333, 0.3447], ["Ga", 0.5, 0.0, 0.3447], ["Ga", 0.6667, 0.3333, 0.3447], ["Ga", 0.8333, 0.6667, 0.3447], ["Ga", 0.8333, 0.1667, 0.3447], ["N", 0.1667, 0.6667, 0.3322], ["N", 0.3333, 1.0, 0.3322], ["N", 0.1667, 0.1667, 0.3322], ["N", 0.3333, 0.5, 0.3322], ["N", 0.5, 0.8333, 0.3322], ["N", 0.5, 0.3333, 0.3322], ["N", 0.6667, 0.6667, 0.3322], ["N", 0.8333, 1.0, 0.3322], ["N", 0.6667, 0.1667, 0.3322], ["N", 0.8333, 0.5, 0.3322], ["N", 0.0, 0.8333, 0.3322], ["N", 1.0, 0.3333, 0.3322], ["H", 0.3333, 1.0, 0.3123], ["H", 0.1667, 0.1667, 0.3123], ["H", 0.3333, 0.5, 0.3123], ["H", 0.5, 0.8333, 0.3123], ["H", 0.6667, 0.6667, 0.3123], ["H", 0.6667, 0.1667, 0.3123], ["H", 0.8333, 0.5, 0.3123], ["H", 0.0, 0.8333, 0.3123], ["H", 1.0, 0.3333, 0.3123], ["Ga", 0.0113, 0.503, 0.9968], ["Ga", 0.1718, 0.8589, 0.9995], ["Ga", 0.0094, 0.0176, 0.0005], ["Ga", 0.154, 0.3195, 0.9992], ["Ga", 0.33, 0.6686, 0.0052], ["Ga", 0.324, 0.1516, 0.0015], ["Ga", 0.4831, 0.4801, 0.9974], ["Ga", 0.6642, 0.8268, 0.9964], ["Ga", 0.5079, 0.0098, 0.0002], ["Ga", 0.6694, 0.3341, 0.0025], ["Ga", 0.8335, 0.6639, 0.9973], ["Ga", 0.8343, 0.1679, 0.9997], ["N", 0.1672, 0.6806, 0.0109], ["N", 0.343, 0.9998, 0.0148], ["N", 0.174, 0.1719, 0.015], ["N", 0.3229, 0.4958, 0.0111], ["N", 0.5016, 0.8358, 0.0111], ["N", 0.4948, 0.3237, 0.0126], ["N", 0.658, 0.6548, 0.01], ["N", 0.8302, 0.9959, 0.0113], ["N", 0.6727, 0.1683, 0.0137], ["N", 0.8414, 0.5025, 0.0115], ["N", 0.996, 0.8386, 0.0112], ["N", 0.9994, 0.3339, 0.0126], ["Ga", 0.1646, 0.6683, 0.0504], ["Ga", 0.3347, 0.9998, 0.0518], ["Ga", 0.1675, 0.1674, 0.052], ["Ga", 0.3322, 0.4976, 0.0505], ["Ga", 0.5024, 0.8355, 0.0505], ["Ga", 0.4991, 0.3322, 0.0506], ["Ga", 0.6657, 0.6649, 0.0488], ["Ga", 0.8325, 0.9991, 0.0498], ["Ga", 0.668, 0.1669, 0.0512], ["Ga", 0.8355, 0.5014, 0.0498], ["Ga", 0.9986, 0.8336, 0.0499], ["Ga", 0.9998, 0.3336, 0.0503], ["N", 0.0, 0.5, 0.0632], ["N", 0.1667, 0.8333, 0.0632], ["N", 0.0, 0.0, 0.0632], ["N", 0.1667, 0.3333, 0.0632], ["N", 0.3333, 0.6667, 0.0632], ["N", 0.3333, 0.1667, 0.0632], ["N", 0.5, 0.5, 0.0632], ["N", 0.6667, 0.8333, 0.0632], ["N", 0.5, 0.0, 0.0632], ["N", 0.6667, 0.3333, 0.0632], ["N", 0.8333, 0.6667, 0.0632], ["N", 0.8333, 0.1667, 0.0632], ["Ga", 0.0, 0.5, 0.1013], ["Ga", 0.1667, 0.8333, 0.1013], ["Ga", 0.0, 0.0, 0.1013], ["Ga", 0.1667, 0.3333, 0.1013], ["Ga", 0.3333, 0.6667, 0.1013], ["Ga", 0.3333, 0.1667, 0.1013], ["Ga", 0.5, 0.5, 0.1013], ["Ga", 0.6667, 0.8333, 0.1013], ["Ga", 0.5, 0.0, 0.1013], ["Ga", 0.6667, 0.3333, 0.1013], ["Ga", 0.8333, 0.6667, 0.1013], ["Ga", 0.8333, 0.1667, 0.1013], ["N", 0.1667, 0.6667, 0.1138], ["N", 0.3333, 1.0, 0.1138], ["N", 0.1667, 0.1667, 0.1138], ["N", 0.3333, 0.5, 0.1138], ["N", 0.5, 0.8333, 0.1138], ["N", 0.5, 0.3333, 0.1138], ["N", 0.6667, 0.6667, 0.1138], ["N", 0.8333, 1.0, 0.1138], ["N", 0.6667, 0.1667, 0.1138], ["N", 0.8333, 0.5, 0.1138], ["N", 0.0, 0.8333, 0.1138], ["N", 1.0, 0.3333, 0.1138], ["Ga", 0.1667, 0.6667, 0.152], ["Ga", 0.3333, 1.0, 0.152], ["Ga", 0.1667, 0.1667, 0.152], ["Ga", 0.3333, 0.5, 0.152], ["Ga", 0.5, 0.8333, 0.152], ["Ga", 0.5, 0.3333, 0.152], ["Ga", 0.6667, 0.6667, 0.152], ["Ga", 0.8333, 1.0, 0.152], ["Ga", 0.6667, 0.1667, 0.152], ["Ga", 0.8333, 0.5, 0.152], ["Ga", 0.0, 0.8333, 0.152], ["Ga", 1.0, 0.3333, 0.152], ["N", 0.0, 0.5, 0.1645], ["N", 0.1667, 0.8333, 0.1645], ["N", 0.0, 0.0, 0.1645], ["N", 0.1667, 0.3333, 0.1645], ["N", 0.3333, 0.6667, 0.1645], ["N", 0.3333, 0.1667, 0.1645], ["N", 0.5, 0.5, 0.1645], ["N", 0.6667, 0.8333, 0.1645], ["N", 0.5, 0.0, 0.1645], ["N", 0.6667, 0.3333, 0.1645], ["N", 0.8333, 0.6667, 0.1645], ["N", 0.8333, 0.1667, 0.1645], ["Ga", 0.0, 0.5, 0.2027], ["Ga", 0.1667, 0.8333, 0.2027], ["Ga", 0.0, 0.0, 0.2027], ["Ga", 0.1667, 0.3333, 0.2027], ["Ga", 0.3333, 0.6667, 0.2027], ["Ga", 0.3333, 0.1667, 0.2027], ["Ga", 0.5, 0.5, 0.2027], ["Ga", 0.6667, 0.8333, 0.2027], ["Ga", 0.5, 0.0, 0.2027], ["Ga", 0.6667, 0.3333, 0.2027], ["Ga", 0.8333, 0.6667, 0.2027], ["Ga", 0.8333, 0.1667, 0.2027], ["N", 0.1667, 0.6667, 0.2152], ["N", 0.3333, 1.0, 0.2152], ["N", 0.1667, 0.1667, 0.2152], ["N", 0.3333, 0.5, 0.2152], ["N", 0.5, 0.8333, 0.2152], ["N", 0.5, 0.3333, 0.2152], ["N", 0.6667, 0.6667, 0.2152], ["N", 0.8333, 1.0, 0.2152], ["N", 0.6667, 0.1667, 0.2152], ["N", 0.8333, 0.5, 0.2152], ["N", 0.0, 0.8333, 0.2152], ["N", 1.0, 0.3333, 0.2152], ["H", 0.3333, 1.0, 0.2351], ["H", 0.1667, 0.1667, 0.2351], ["H", 0.3333, 0.5, 0.2351], ["H", 0.5, 0.8333, 0.2351], ["H", 0.6667, 0.6667, 0.2351], ["H", 0.6667, 0.1667, 0.2351], ["H", 0.8333, 0.5, 0.2351], ["H", 0.0, 0.8333, 0.2351], ["H", 1.0, 0.3333, 0.2351], ["O", 0.0446, 0.2961, 0.6944], ["B", 0.0103, 0.6585, 0.5839], ["Ba", 0.7478, 0.8985, 0.8419], ["O", 0.4281, 0.6921, 0.8709], ["O", 0.8998, 0.7782, 0.8627], ["Ba", 0.9964, 0.3498, 0.7896], ["B", 0.2054, 0.4723, 0.5946], ["O", 0.108, 0.7315, 0.9178], ["O", 0.7365, 0.169, 0.7832], ["O", 0.4177, 0.4097, 0.9646], ["B", 0.5147, 0.6644, 0.8876], ["B", 0.5291, 0.0299, 0.8379], ["Ba", 0.8978, 0.7245, 0.6528], ["O", 0.4465, 0.9741, 0.6446], ["O", 0.71, 0.6148, 0.7975], ["B", 0.0214, 0.6287, 0.6946], ["B", 0.6606, 0.7617, 0.69], ["O", 0.4709, 0.4519, 0.583], ["B", 0.234, 0.8496, 0.9115], ["O", 0.1339, 0.3355, 0.5807], ["B", 0.5933, 0.5777, 0.8135], ["O", 0.2936, 0.5899, 0.5811], ["O", 0.1369, 0.5132, 0.8721], ["O", 0.8664, 0.6354, 0.5845], ["O", 0.4416, 0.0187, 0.7336], ["O", 0.1941, 0.4646, 0.6202], ["O", 0.5308, 0.977, 0.5835], ["O", 0.3943, 0.0085, 0.6882], ["O", 0.8421, 0.1645, 0.6447], ["O", 0.8217, 0.1669, 0.7201], ["B", 0.6082, 0.1973, 0.9535], ["Ba", 0.7363, 0.3598, 0.7294], ["O", 0.8802, 0.1979, 0.5828], ["O", 0.2287, 0.971, 0.9047], ["O", 0.2729, 0.741, 0.8499], ["O", 0.982, 0.8743, 0.7644], ["Ba", 0.9954, 0.8824, 0.9341], ["B", 0.0731, 0.1324, 0.8165], ["O", 0.5206, 0.4285, 0.8093], ["B", 0.8454, 0.6892, 0.8807], ["B", 0.4874, 0.6162, 0.7432], ["O", 0.8803, 0.5487, 0.6939], ["O", 0.3558, 0.8454, 0.9112], ["O", 0.5132, 0.9268, 0.8568], ["B", 0.4068, 0.276, 0.6456], ["O", 0.6649, 0.3226, 0.9667], ["Ba", 0.6357, 0.9737, 0.9253], ["O", 0.9019, 0.9734, 0.6502], ["O", 0.6636, 0.8388, 0.7082], ["O", 0.2658, 0.1915, 0.7572], ["B", 0.1636, 0.2024, 0.7693], ["B", 0.0986, 0.5792, 0.7413], ["O", 0.4765, 0.2258, 0.7112], ["B", 0.1879, 0.5821, 0.8501], ["Ba", 0.3627, 0.1865, 0.9343], ["B", 0.5641, 0.8843, 0.5951], ["Ba", 0.8747, 0.4712, 0.934], ["O", 0.8377, 0.1674, 0.9632], ["B", 0.4393, 0.0914, 0.7128], ["O", 0.2066, 0.0087, 0.9735], ["B", 0.4371, 0.3265, 0.5946], ["O", 0.3785, 0.1996, 0.5827], ["O", 0.6413, 0.8144, 0.9614], ["B", 0.7889, 0.4932, 0.597], ["Ba", 0.4617, 0.5786, 0.6326], ["O", 0.1265, 0.1325, 0.8406], ["B", 0.4042, 0.7919, 0.8608], ["Ba", 0.2776, 0.285, 0.7109], ["Ba", 0.1813, 0.9374, 0.8515], ["Ba", 0.8025, 0.9701, 0.7594], ["B", 0.9408, 0.1415, 0.9537], ["O", 0.6991, 0.3827, 0.5816], ["O", 0.4398, 0.5447, 0.7228], ["O", 0.1883, 0.5281, 0.8261], ["Ba", 0.4328, 0.1376, 0.7792], ["O", 0.6388, 0.771, 0.8954], ["O", 0.7978, 0.6062, 0.8997], ["O", 0.646, 0.3955, 0.7726], ["O", 0.429, 0.166, 0.6521], ["Ba", 0.3202, 0.4029, 0.8468], ["O", 0.0914, 0.6959, 0.6722], ["B", 0.072, 0.8733, 0.779], ["O", 0.1072, 0.6356, 0.7154], ["O", 0.6154, 0.2072, 0.9271], ["Ba", 0.3595, 0.7417, 0.7949], ["O", 0.6659, 0.1114, 0.8288], ["O", 0.116, 0.79, 0.5823], ["O", 0.4709, 0.3364, 0.6211], ["O", 0.2247, 0.6334, 0.7533], ["O", 0.6204, 0.9333, 0.7984], ["O", 0.4502, 0.5277, 0.8952], ["O", 0.4123, 0.7515, 0.6602], ["O", 0.3488, 0.3319, 0.6595], ["Ba", 0.6465, 0.1932, 0.6176], ["Ba", 0.2333, 0.5833, 0.9188], ["B", 0.0042, 0.1987, 0.584], ["O", 0.5238, 0.0671, 0.9651], ["B", 0.8724, 0.0683, 0.648], ["O", 0.0188, 0.0854, 0.5814], ["O", 0.5322, 0.6984, 0.7623], ["O", 0.6608, 0.6869, 0.6712], ["O", 0.8509, 0.6628, 0.9619], ["O", 0.5384, 0.8548, 0.6215], ["B", 0.6771, 0.0736, 0.8021], ["B", 0.4599, 0.855, 0.6435], ["B", 0.6344, 0.4708, 0.7906], ["O", 0.4214, 0.0373, 0.8287], ["O", 0.9365, 0.0673, 0.8099], ["O", 0.167, 0.8778, 0.7938], ["O", 0.0516, 0.166, 0.9717], ["O", 0.0598, 0.2099, 0.7567], ["O", 0.9349, 0.0863, 0.9304], ["B", 0.4161, 0.0475, 0.663], ["O", 0.0698, 0.5027, 0.9636], ["O", 0.5501, 0.6474, 0.8275], ["Ba", 0.3808, 0.7823, 0.7113], ["O", 0.8101, 0.4866, 0.6222], ["B", 0.9366, 0.2306, 0.7085], ["Ba", 0.0317, 0.4459, 0.6546], ["Ba", 0.6166, 0.6039, 0.9376], ["O", 0.0112, 0.5367, 0.5814], ["O", 0.628, 0.8219, 0.583], ["O", 0.1757, 0.2176, 0.7975], ["O", 0.9763, 0.4788, 0.7505]]}, "structure_after_r2scan": {"lattice_angstrom": [[9.567, 5.524, 0.0], [-9.567, 5.524, 0.0], [0.0, 0.0, 51.258]], "sites_fractional": [["Ga", 0.0029, 0.4994, 0.5458], ["Ga", 0.1667, 0.8322, 0.5476], ["Ga", 0.0009, 0.008, 0.5484], ["Ga", 0.1694, 0.3343, 0.5445], ["Ga", 0.3271, 0.655, 0.5479], ["Ga", 0.3394, 0.17, 0.5482], ["Ga", 0.4959, 0.4913, 0.549], ["Ga", 0.6607, 0.8309, 0.5487], ["Ga", 0.501, 0.9935, 0.5485], ["Ga", 0.6716, 0.3406, 0.5466], ["Ga", 0.8348, 0.6654, 0.5468], ["Ga", 0.8331, 0.1678, 0.5475], ["N", 0.1691, 0.6677, 0.5342], ["N", 0.3351, 0.9991, 0.5368], ["N", 0.1716, 0.1672, 0.5346], ["N", 0.337, 0.4966, 0.5339], ["N", 0.4932, 0.8252, 0.535], ["N", 0.5039, 0.3336, 0.5341], ["N", 0.6651, 0.6634, 0.5374], ["N", 0.8286, 0.9977, 0.5355], ["N", 0.6658, 0.1672, 0.5364], ["N", 0.8378, 0.5031, 0.5335], ["N", 0.999, 0.8383, 0.5361], ["N", 0.9999, 0.3329, 0.5337], ["Ga", 0.1677, 0.6671, 0.4966], ["Ga", 0.3338, 0.0, 0.4975], ["Ga", 0.1677, 0.1664, 0.4966], ["Ga", 0.3346, 0.5002, 0.4963], ["Ga", 0.4986, 0.8318, 0.4971], ["Ga", 0.5003, 0.3337, 0.4967], ["Ga", 0.6658, 0.6659, 0.4977], ["Ga", 0.8326, 0.9994, 0.4972], ["Ga", 0.6665, 0.1667, 0.4973], ["Ga", 0.8339, 0.5003, 0.496], ["Ga", 0.9999, 0.8345, 0.4972], ["Ga", 0.9996, 0.3335, 0.496], ["N", 0.0, 0.5, 0.4842], ["N", 0.1667, 0.8333, 0.4842], ["N", 0.0, 0.0, 0.4842], ["N", 0.1667, 0.3333, 0.4842], ["N", 0.3333, 0.6667, 0.4842], ["N", 0.3333, 0.1667, 0.4842], ["N", 0.5, 0.5, 0.4842], ["N", 0.6667, 0.8333, 0.4842], ["N", 0.5, 0.0, 0.4842], ["N", 0.6667, 0.3333, 0.4842], ["N", 0.8333, 0.6667, 0.4842], ["N", 0.8333, 0.1667, 0.4842], ["Ga", 0.0, 0.5, 0.446], ["Ga", 0.1667, 0.8333, 0.446], ["Ga", 0.0, 0.0, 0.446], ["Ga", 0.1667, 0.3333, 0.446], ["Ga", 0.3333, 0.6667, 0.446], ["Ga", 0.3333, 0.1667, 0.446], ["Ga", 0.5, 0.5, 0.446], ["Ga", 0.6667, 0.8333, 0.446], ["Ga", 0.5, 0.0, 0.446], ["Ga", 0.6667, 0.3333, 0.446], ["Ga", 0.8333, 0.6667, 0.446], ["Ga", 0.8333, 0.1667, 0.446], ["N", 0.1667, 0.6667, 0.4336], ["N", 0.3333, 1.0, 0.4336], ["N", 0.1667, 0.1667, 0.4336], ["N", 0.3333, 0.5, 0.4336], ["N", 0.5, 0.8333, 0.4336], ["N", 0.5, 0.3333, 0.4336], ["N", 0.6667, 0.6667, 0.4336], ["N", 0.8333, 1.0, 0.4336], ["N", 0.6667, 0.1667, 0.4336], ["N", 0.8333, 0.5, 0.4336], ["N", 0.0, 0.8333, 0.4336], ["N", 1.0, 0.3333, 0.4336], ["Ga", 0.1667, 0.6667, 0.3954], ["Ga", 0.3333, 1.0, 0.3954], ["Ga", 0.1667, 0.1667, 0.3954], ["Ga", 0.3333, 0.5, 0.3954], ["Ga", 0.5, 0.8333, 0.3954], ["Ga", 0.5, 0.3333, 0.3954], ["Ga", 0.6667, 0.6667, 0.3954], ["Ga", 0.8333, 1.0, 0.3954], ["Ga", 0.6667, 0.1667, 0.3954], ["Ga", 0.8333, 0.5, 0.3954], ["Ga", 0.0, 0.8333, 0.3954], ["Ga", 1.0, 0.3333, 0.3954], ["N", 0.0, 0.5, 0.3829], ["N", 0.1667, 0.8333, 0.3829], ["N", 0.0, 0.0, 0.3829], ["N", 0.1667, 0.3333, 0.3829], ["N", 0.3333, 0.6667, 0.3829], ["N", 0.3333, 0.1667, 0.3829], ["N", 0.5, 0.5, 0.3829], ["N", 0.6667, 0.8333, 0.3829], ["N", 0.5, 0.0, 0.3829], ["N", 0.6667, 0.3333, 0.3829], ["N", 0.8333, 0.6667, 0.3829], ["N", 0.8333, 0.1667, 0.3829], ["Ga", 0.0, 0.5, 0.3447], ["Ga", 0.1667, 0.8333, 0.3447], ["Ga", 0.0, 0.0, 0.3447], ["Ga", 0.1667, 0.3333, 0.3447], ["Ga", 0.3333, 0.6667, 0.3447], ["Ga", 0.3333, 0.1667, 0.3447], ["Ga", 0.5, 0.5, 0.3447], ["Ga", 0.6667, 0.8333, 0.3447], ["Ga", 0.5, 0.0, 0.3447], ["Ga", 0.6667, 0.3333, 0.3447], ["Ga", 0.8333, 0.6667, 0.3447], ["Ga", 0.8333, 0.1667, 0.3447], ["N", 0.1667, 0.6667, 0.3322], ["N", 0.3333, 1.0, 0.3322], ["N", 0.1667, 0.1667, 0.3322], ["N", 0.3333, 0.5, 0.3322], ["N", 0.5, 0.8333, 0.3322], ["N", 0.5, 0.3333, 0.3322], ["N", 0.6667, 0.6667, 0.3322], ["N", 0.8333, 1.0, 0.3322], ["N", 0.6667, 0.1667, 0.3322], ["N", 0.8333, 0.5, 0.3322], ["N", 0.0, 0.8333, 0.3322], ["N", 1.0, 0.3333, 0.3322], ["H", 0.3333, 1.0, 0.3123], ["H", 0.1667, 0.1667, 0.3123], ["H", 0.3333, 0.5, 0.3123], ["H", 0.5, 0.8333, 0.3123], ["H", 0.6667, 0.6667, 0.3123], ["H", 0.6667, 0.1667, 0.3123], ["H", 0.8333, 0.5, 0.3123], ["H", 0.0, 0.8333, 0.3123], ["H", 1.0, 0.3333, 0.3123], ["Ga", 0.01, 0.5026, 0.9972], ["Ga", 0.1704, 0.8588, 0.9994], ["Ga", 0.0087, 0.0156, 0.9998], ["Ga", 0.1555, 0.3197, 0.9983], ["Ga", 0.329, 0.6691, 0.005], ["Ga", 0.3245, 0.1559, 0.0002], ["Ga", 0.4807, 0.4769, 0.9987], ["Ga", 0.6612, 0.8241, 0.9961], ["Ga", 0.5064, 0.011, 0.0004], ["Ga", 0.6696, 0.3341, 0.0026], ["Ga", 0.8311, 0.6627, 0.997], ["Ga", 0.8335, 0.1667, 0.0001], ["N", 0.1665, 0.6807, 0.0111], ["N", 0.3416, 0.0023, 0.0145], ["N", 0.1725, 0.1711, 0.0145], ["N", 0.3223, 0.4968, 0.0114], ["N", 0.5007, 0.8366, 0.0111], ["N", 0.4964, 0.323, 0.0133], ["N", 0.6561, 0.6535, 0.0102], ["N", 0.829, 0.9939, 0.0111], ["N", 0.6723, 0.1683, 0.014], ["N", 0.8411, 0.5027, 0.0117], ["N", 0.994, 0.8371, 0.0111], ["N", 0.0003, 0.3332, 0.0125], ["Ga", 0.1646, 0.6686, 0.0502], ["Ga", 0.3345, 0.0004, 0.0514], ["Ga", 0.1676, 0.1674, 0.0515], ["Ga", 0.3317, 0.4976, 0.0505], ["Ga", 0.5023, 0.8357, 0.0503], ["Ga", 0.4991, 0.3315, 0.0507], ["Ga", 0.6655, 0.6647, 0.0488], ["Ga", 0.8324, 0.9985, 0.0496], ["Ga", 0.6678, 0.1669, 0.0512], ["Ga", 0.8355, 0.5015, 0.0498], ["Ga", 0.9981, 0.8335, 0.0497], ["Ga", 0.0001, 0.3335, 0.0501], ["N", 0.0, 0.5, 0.0632], ["N", 0.1667, 0.8333, 0.0632], ["N", 0.0, 0.0, 0.0632], ["N", 0.1667, 0.3333, 0.0632], ["N", 0.3333, 0.6667, 0.0632], ["N", 0.3333, 0.1667, 0.0632], ["N", 0.5, 0.5, 0.0632], ["N", 0.6667, 0.8333, 0.0632], ["N", 0.5, 0.0, 0.0632], ["N", 0.6667, 0.3333, 0.0632], ["N", 0.8333, 0.6667, 0.0632], ["N", 0.8333, 0.1667, 0.0632], ["Ga", 0.0, 0.5, 0.1013], ["Ga", 0.1667, 0.8333, 0.1013], ["Ga", 0.0, 0.0, 0.1013], ["Ga", 0.1667, 0.3333, 0.1013], ["Ga", 0.3333, 0.6667, 0.1013], ["Ga", 0.3333, 0.1667, 0.1013], ["Ga", 0.5, 0.5, 0.1013], ["Ga", 0.6667, 0.8333, 0.1013], ["Ga", 0.5, 0.0, 0.1013], ["Ga", 0.6667, 0.3333, 0.1013], ["Ga", 0.8333, 0.6667, 0.1013], ["Ga", 0.8333, 0.1667, 0.1013], ["N", 0.1667, 0.6667, 0.1138], ["N", 0.3333, 1.0, 0.1138], ["N", 0.1667, 0.1667, 0.1138], ["N", 0.3333, 0.5, 0.1138], ["N", 0.5, 0.8333, 0.1138], ["N", 0.5, 0.3333, 0.1138], ["N", 0.6667, 0.6667, 0.1138], ["N", 0.8333, 1.0, 0.1138], ["N", 0.6667, 0.1667, 0.1138], ["N", 0.8333, 0.5, 0.1138], ["N", 0.0, 0.8333, 0.1138], ["N", 1.0, 0.3333, 0.1138], ["Ga", 0.1667, 0.6667, 0.152], ["Ga", 0.3333, 1.0, 0.152], ["Ga", 0.1667, 0.1667, 0.152], ["Ga", 0.3333, 0.5, 0.152], ["Ga", 0.5, 0.8333, 0.152], ["Ga", 0.5, 0.3333, 0.152], ["Ga", 0.6667, 0.6667, 0.152], ["Ga", 0.8333, 1.0, 0.152], ["Ga", 0.6667, 0.1667, 0.152], ["Ga", 0.8333, 0.5, 0.152], ["Ga", 0.0, 0.8333, 0.152], ["Ga", 1.0, 0.3333, 0.152], ["N", 0.0, 0.5, 0.1645], ["N", 0.1667, 0.8333, 0.1645], ["N", 0.0, 0.0, 0.1645], ["N", 0.1667, 0.3333, 0.1645], ["N", 0.3333, 0.6667, 0.1645], ["N", 0.3333, 0.1667, 0.1645], ["N", 0.5, 0.5, 0.1645], ["N", 0.6667, 0.8333, 0.1645], ["N", 0.5, 0.0, 0.1645], ["N", 0.6667, 0.3333, 0.1645], ["N", 0.8333, 0.6667, 0.1645], ["N", 0.8333, 0.1667, 0.1645], ["Ga", 0.0, 0.5, 0.2027], ["Ga", 0.1667, 0.8333, 0.2027], ["Ga", 0.0, 0.0, 0.2027], ["Ga", 0.1667, 0.3333, 0.2027], ["Ga", 0.3333, 0.6667, 0.2027], ["Ga", 0.3333, 0.1667, 0.2027], ["Ga", 0.5, 0.5, 0.2027], ["Ga", 0.6667, 0.8333, 0.2027], ["Ga", 0.5, 0.0, 0.2027], ["Ga", 0.6667, 0.3333, 0.2027], ["Ga", 0.8333, 0.6667, 0.2027], ["Ga", 0.8333, 0.1667, 0.2027], ["N", 0.1667, 0.6667, 0.2152], ["N", 0.3333, 1.0, 0.2152], ["N", 0.1667, 0.1667, 0.2152], ["N", 0.3333, 0.5, 0.2152], ["N", 0.5, 0.8333, 0.2152], ["N", 0.5, 0.3333, 0.2152], ["N", 0.6667, 0.6667, 0.2152], ["N", 0.8333, 1.0, 0.2152], ["N", 0.6667, 0.1667, 0.2152], ["N", 0.8333, 0.5, 0.2152], ["N", 0.0, 0.8333, 0.2152], ["N", 1.0, 0.3333, 0.2152], ["H", 0.3333, 1.0, 0.2351], ["H", 0.1667, 0.1667, 0.2351], ["H", 0.3333, 0.5, 0.2351], ["H", 0.5, 0.8333, 0.2351], ["H", 0.6667, 0.6667, 0.2351], ["H", 0.6667, 0.1667, 0.2351], ["H", 0.8333, 0.5, 0.2351], ["H", 0.0, 0.8333, 0.2351], ["H", 1.0, 0.3333, 0.2351], ["O", 0.0418, 0.3388, 0.698], ["B", 0.0101, 0.6577, 0.5841], ["Ba", 0.7247, 0.8831, 0.8399], ["O", 0.4129, 0.7121, 0.8792], ["O", 0.8657, 0.7509, 0.8607], ["Ba", 0.9722, 0.3875, 0.7876], ["B", 0.2031, 0.4698, 0.5954], ["O", 0.0849, 0.7182, 0.9163], ["O", 0.7242, 0.1796, 0.7858], ["O", 0.4013, 0.3869, 0.9676], ["B", 0.506, 0.6686, 0.8895], ["B", 0.5093, 0.0233, 0.8384], ["Ba", 0.9075, 0.7466, 0.6506], ["O", 0.4621, 0.9858, 0.6486], ["O", 0.6684, 0.639, 0.8015], ["B", 0.0262, 0.6573, 0.693], ["B", 0.6627, 0.7705, 0.6888], ["O", 0.4697, 0.4483, 0.5845], ["B", 0.2037, 0.8434, 0.9107], ["O", 0.1319, 0.3329, 0.5813], ["B", 0.538, 0.5831, 0.8144], ["O", 0.2917, 0.5878, 0.5817], ["O", 0.1281, 0.5139, 0.8735], ["O", 0.8662, 0.6352, 0.5845], ["O", 0.4243, 0.9998, 0.7387], ["O", 0.1908, 0.4618, 0.621], ["O", 0.5258, 0.9758, 0.584], ["O", 0.4211, 0.0246, 0.6928], ["O", 0.8491, 0.1777, 0.6457], ["O", 0.8078, 0.2199, 0.7208], ["B", 0.6129, 0.1997, 0.9538], ["Ba", 0.714, 0.4216, 0.7278], ["O", 0.8782, 0.1955, 0.5832], ["O", 0.1849, 0.9521, 0.9006], ["O", 0.257, 0.7491, 0.8544], ["O", 0.9785, 0.8967, 0.7577], ["Ba", 0.9576, 0.8665, 0.9302], ["B", 0.0413, 0.1312, 0.8168], ["O", 0.4855, 0.438, 0.8096], ["B", 0.8145, 0.6675, 0.8797], ["B", 0.4919, 0.6155, 0.7438], ["O", 0.8851, 0.574, 0.6904], ["O", 0.3356, 0.8685, 0.9166], ["O", 0.499, 0.9321, 0.8592], ["B", 0.4233, 0.2815, 0.6489], ["O", 0.6696, 0.3249, 0.967], ["Ba", 0.6257, 0.9669, 0.9249], ["O", 0.9166, 0.9949, 0.6547], ["O", 0.6582, 0.842, 0.7073], ["O", 0.2499, 0.2186, 0.7652], ["B", 0.1417, 0.2322, 0.7735], ["B", 0.0782, 0.605, 0.7407], ["O", 0.4515, 0.2141, 0.7213], ["B", 0.1662, 0.5936, 0.8521], ["Ba", 0.3527, 0.1362, 0.9322], ["B", 0.5598, 0.8841, 0.596], ["Ba", 0.872, 0.4684, 0.9329], ["O", 0.8293, 0.1653, 0.9639], ["B", 0.4337, 0.0856, 0.7193], ["O", 0.2008, 0.0032, 0.9734], ["B", 0.4358, 0.3214, 0.5959], ["O", 0.3769, 0.196, 0.5833], ["O", 0.6305, 0.8013, 0.9612], ["B", 0.788, 0.4934, 0.5972], ["Ba", 0.4562, 0.5745, 0.6342], ["O", 0.0925, 0.1274, 0.841], ["B", 0.3887, 0.8009, 0.8649], ["Ba", 0.2489, 0.2743, 0.7169], ["Ba", 0.1435, 0.9241, 0.8464], ["Ba", 0.7913, 0.9911, 0.7598], ["B", 0.9297, 0.1371, 0.9539], ["O", 0.6974, 0.3822, 0.5821], ["O", 0.4666, 0.5237, 0.7268], ["O", 0.1494, 0.5489, 0.827], ["Ba", 0.4326, 0.1605, 0.7798], ["O", 0.6395, 0.7666, 0.8949], ["O", 0.7742, 0.5904, 0.8996], ["O", 0.6454, 0.4317, 0.7765], ["O", 0.4734, 0.1936, 0.6578], ["Ba", 0.265, 0.3973, 0.8479], ["O", 0.1022, 0.7197, 0.6709], ["B", 0.0631, 0.8997, 0.7744], ["O", 0.1022, 0.6741, 0.7158], ["O", 0.6211, 0.206, 0.9274], ["Ba", 0.3403, 0.7571, 0.7953], ["O", 0.6467, 0.1115, 0.8305], ["O", 0.1163, 0.789, 0.5825], ["O", 0.4675, 0.3253, 0.6223], ["O", 0.1966, 0.6367, 0.7541], ["O", 0.6063, 0.9398, 0.799], ["O", 0.4365, 0.5307, 0.8959], ["O", 0.4093, 0.7514, 0.6611], ["O", 0.3612, 0.334, 0.6625], ["Ba", 0.6495, 0.1927, 0.6184], ["Ba", 0.2304, 0.5929, 0.9201], ["B", 0.0022, 0.196, 0.5845], ["O", 0.5226, 0.0699, 0.9654], ["B", 0.8828, 0.0854, 0.6505], ["O", 0.016, 0.0821, 0.5818], ["O", 0.5096, 0.7124, 0.759], ["O", 0.6668, 0.6969, 0.6702], ["O", 0.8384, 0.6569, 0.9616], ["O", 0.536, 0.8592, 0.6225], ["B", 0.6616, 0.0795, 0.8037], ["B", 0.4618, 0.8595, 0.6454], ["B", 0.6117, 0.496, 0.7936], ["O", 0.3984, 0.0158, 0.8268], ["O", 0.9163, 0.0351, 0.8071], ["O", 0.1499, 0.9031, 0.7912], ["O", 0.0413, 0.1597, 0.9714], ["O", 0.0457, 0.2354, 0.7573], ["O", 0.9171, 0.0807, 0.9304], ["B", 0.4453, 0.0661, 0.6678], ["O", 0.0691, 0.5053, 0.964], ["O", 0.4802, 0.644, 0.8272], ["Ba", 0.3739, 0.7785, 0.7138], ["O", 0.8121, 0.4896, 0.6224], ["B", 0.9276, 0.28, 0.7109], ["Ba", 0.0242, 0.4637, 0.6541], ["Ba", 0.5929, 0.5772, 0.938], ["O", 0.0105, 0.5357, 0.5815], ["O", 0.624, 0.8211, 0.5839], ["O", 0.1311, 0.2524, 0.8013], ["O", 0.948, 0.5136, 0.7483]]}, "definitions": "The barrier for holes is the channel's valence edge less the insulator's, and that for electrons is the insulator's conduction edge less the channel's. By our own rule, the glass's valence edge passes over one filled level for every 20 anions, which in oxides usually puts it 0.2 to 0.7 eV under the highest, and with nitrogen can put it further. Its conduction edge passes over up to as many empty levels that are spread over fewer than ten atoms.", "run_times": ["r²SCAN and HSE06 on the channel's crystal (4 atoms): 11 s on 16 vCPUs (Intel Xeon).", "melt, quench and vibrations of the glass with PET-MAD, 6 runs (115 atoms): 2,493 to 4,988 s each on 4 vCPUs (AMD EPYC).", "r²SCAN relaxation of the glass in the DFT code, 6 runs (115 atoms): 607 to 1,363 s each on 16 vCPUs (Intel Xeon).", "levels of the glass in the DFT code, once with HSE06 and twice with dielectric-dependent PBE0, 6 runs (115 atoms): 420 to 1,497 s each on 16 vCPUs (Intel Xeon).", "melt and quench of the insulator on the channel with PET-MAD, 10 runs (292 atoms): 1,234 to 1,642 s each on 16 vCPUs (AMD EPYC).", "r²SCAN relaxation of the stack in the DFT code, 10 runs (382 atoms): 577 to 1,642 s each on 16 vCPUs (Intel Xeon)."]}